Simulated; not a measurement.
{"formula": "W4Fe3", "space_group": "P6/mmm", "property": "magnetic moments under pressure", "method": {"name": "r²SCAN, from cells of slightly less and more volume with the shape and atoms relaxed, at 0 K", "program": "dft", "known_error": "In our tests of r²SCAN on three strongly magnetic metals, the net moment's fall with pressure was within 12% of the measured one in two of them, but three times too small in YFe₂, and in 29 crystals whose d ln m/d ln V was 1 or more, another meta-GGA found no magnetic order in half, and typically differed by a factor of two in the rest."}, "notes": ["The values leave out spin–orbit coupling.", "The remaining notes are on the crystal's structure and ground state.", "r²SCAN puts the magnetic metals Cr, Fe and Co too low in energy beside many of their compounds, so one that has been made can seem unstable, most of all where that element is among its competing phases.", "r²SCAN can give a metal moments that are too large, or that the real one lacks, and can choose the wrong order."], "caution": "The crystal's structure or ground state is in some doubt; see the notes after the results.", "values": {"log_moment_slope_with_log_volume": 1.99, "hydrostatic_bulk_modulus_GPa": 252}, "structure": {"cell": {"a": 4.766, "c": 4.914}, "sites": [["W", "2c", "1/3", "2/3", 0], ["W", "2e", 0, 0, 0.2457], ["Fe", "3g", 0.5, 0, 0.5]], "relaxed_in": "r²SCAN", "starting_structure": "a calculated one from the Alexandria database"}, "ground_state": {"method": "r²SCAN", "program": "dft", "energy_above_hull_meV_per_atom": 162, "magnetic_order": "antiferromagnetic"}, "notes_on_the_results": {"notes": ["With 2% less and more volume (steps of 0.02 in ln V), and the shape and atoms relaxed, in the same magnetic order, the pressure changes by +5.34 and −4.72 GPa, which is a bulk modulus of 252 GPa. Each 1% of volume changes a by 0.32% and c by 0.36%.", "The integral of the spin density's size, which is 1.12 μB per atom, changes by −3.82% when squeezed and by +4.14% when stretched, so d ln m/d ln V is 1.99.", "The remaining notes are on the crystal's structure and ground state.", "Spin–orbit coupling takes the ground state's density of states at the Fermi level from 0.93 to 0.65 per eV per atom. So large a change may come from a sharp peak, and is then unreliable."]}, "run_times": {"this_property": ["r²SCAN relaxation in a fixed cell, 5 runs (14 atoms, 605 k-points, spin-polarised, 3 steps): 28 to 33 s each on 16 vCPUs (AMD EPYC), summing to 2.6 min."]}}